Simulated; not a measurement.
{"formula": "CoSi", "space_group": "P2_13", "property": "surface energy and work function", "of": {"face": "(1 1 1)", "terminations": ["Co, with 3 Si at 0.71 Å beneath it as cut", "Si, with 3 Co at 0.82 Å beneath it as cut"]}, "method": {"name": "r²SCAN on a slab", "program": "dft", "known_error": "In our r²SCAN tests, work functions were 0.2 eV too low on average and up to 0.7 (37 faces of 16 crystals), and five elements' mean surface energies within 21% of measurement; compounds' are untested."}, "notes": ["The slab has no spin, so any moment that Co would take up at the face is left out.", "The surface stress is rough: in our test on one face of a metal, it went from 0.8 to 1.9 N/m with the mesh and the thickness.", "The cut breaks 36.1 Co–Si (2.31 to 2.40 Å) and 18.0 Co–Co (2.70 Å) bonds per nm², for the two new faces together.", "The slab's two sides differ, so its energy and stress are their means, and any pair of numbers is in the order of the terminations.", "The slab is bare and stoichiometric. A learned potential (PET-OMat) chose its cut and starting positions, from which r²SCAN relaxed it, with its middle held. A reconstruction may have been missed, and no other thickness was tried."], "caution": "The crystal's structure or ground state is in some doubt; see the notes after the results.", "values": {"mean_surface_energy_J_per_m2": 2.53, "work_function_eV": [4.74, 5.07], "mean_tensile_surface_stress_averaged_over_directions_N_per_m": 2.3, "outer_atoms_move_out_from_slab_middle_A": [{"Co": -0.19}, {"Si": -0.06}]}, "measured": ["Measured on CoSi (P213): work function 4.87 eV (polycrystal)."], "structure": {"cell": {"a": 4.383}, "sites": [["Co", "4a", 0.1043, 0.1043, 0.1043], ["Si", "4a", 0.4065, 0.4065, 0.4065]], "relaxed_in": "r²SCAN", "starting_structure": "a measured one from the Crystallography Open Database", "slab": {"atoms": 40, "thickness_A": 12.7, "surface_cell": {"a": 6.2, "b": 6.2, "gamma": 60.0}}}, "ground_state": {"method": "r²SCAN", "program": "dft", "energy_above_hull_meV_per_atom": 0, "magnetic_order": "none"}, "notes_on_the_results": {"notes": ["Another cut of this face gives 2.51 J/m², as the mean of its two sides.", "The remaining notes are on the crystal's structure and ground state.", "Learned potentials relaxed some other structures of this formula and put them higher, and DFT didn't calculate them, so one may still be lower."]}, "run_times": {"this_property": ["The learned potential PET-OMat, first guess at the structure, which DFT may not use (8 atoms): 10 s on 4 vCPUs (Intel Xeon).", "The learned potential PET-OMat, screening and relaxations of candidate slabs, 3 runs (at most 112 atoms): from 40 s (1 face) to 1.7 min (8 faces) on 16 vCPUs (Intel Xeon), summing to 3.3 min.", "r²SCAN relaxation in a fixed cell, 4 runs (cell with vacuum, 4 steps): from 2.2 min (24 atoms, 81 k-points) to 43 min (80 atoms, 24 k-points) on 16 vCPUs, summing to 52 min.", "r²SCAN single point, 5 runs: from 59 s (40 atoms, 81 k-points, cell with vacuum) to 17 min (80 atoms, 54 k-points, cell with vacuum) on 16 vCPUs, summing to 23 min.", "r²SCAN single point, 3 runs (8 atoms): from 44 s (2,535 k-points) to 2.1 min (2,106 k-points) on 4 vCPUs (Intel Xeon), summing to 4.1 min.", "Together these used 21 vCPU-hours.", "These runs were for 4 cuts of its faces together."]}}